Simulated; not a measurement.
{"formula": "SnTe", "space_group": "Cmcm", "property": "Bader charges", "method": {"name": "r²SCAN+rVV10, with Bader's analysis of the density", "program": "our DFT code", "known_error": "In our tests on over 100 crystals, our DFT code's and VASP's mean charges of an element differed by 0.01 e in the median, and by about 0.3 e at most, in perchlorates, where our DFT code's match a calculation with all the electrons."}, "notes": ["A Bader charge is not an oxidation state: in a salt it's usually smaller, and in an alloy it also counts how the atoms share the space.", "Our own script averages the atoms' charges, and gives any maximum of the density on a bond between two like atoms of a non-metal or metalloid to those atoms.", "Electrons between the atoms, as in an electride, count as an atom's unless the density has a maximum there.", "The values leave out spin–orbit coupling."], "caution": "The crystal's structure or ground state is in some doubt; see the notes after the results.", "values": {"mean_charges_e": {"Sn": 0.68, "Te": -0.68}, "mean_basin_volumes_Å3": {"Sn": 26.3, "Te": 37.0}}, "structure": {"cell": {"a": 4.505, "b": 12.434, "c": 4.523}, "sites": [["Sn", "4c", 0, 0.1296, 0.25], ["Te", "4c", 0, 0.3634, 0.25]], "relaxed_in": "r²SCAN+rVV10", "starting_structure": "a calculated one from the Alexandria database"}, "ground_state": {"method": "r²SCAN+rVV10", "program": "our DFT code", "energy_above_hull_meV_per_atom": 26, "magnetic_order": "none"}, "notes_on_the_results": {"notes": ["The remaining notes are on the crystal's structure and ground state.", "The crystal lies 26 meV per atom above another structure of this formula, a measured one (COD 4031692) in space group Fm-3m.", "The ground state's bands, in r²SCAN+rVV10, touch or overlap only slightly, and that functional can close a real gap."]}, "run_times": {"this_property": ["Our DFT code, r²SCAN+rVV10 single point with Bader charges (4 atoms, 288 k-points): 8 s on 4 vCPUs (AMD EPYC)."]}}